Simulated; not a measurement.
{"formula": "C18H12Lu2O14", "space_group": "P-1", "property": "refractive index and optical absorption", "method": {"name": "r²SCAN+rVV10 by independent particles, moved to HSE06's gap, without excitons, local fields, phonons or spin–orbit coupling", "program": "dft", "known_error": "In our tests on 54 crystals with direct gaps over 1.2 eV, it missed the refractive index measured below the gap by 3% on average, while Abbe numbers were about a quarter too high, and absorption near the edge was often only half the measured."}, "notes": ["Local fields, which are strong in a molecule or a molecular ion, would lower the index most along its bonds, and can halve the birefringence, though they hardly changed a carbonate's.", "r²SCAN puts lutetium's filled 4f level too high, so it may form the valence top here or mix into it, where a real crystal's doesn't.", "Coordinates of k are in the reciprocal axes of the conventional cell.", "The remaining notes are on the crystal's structure and ground state.", "The gap in r²SCAN+rVV10 is typically 20 to 30% too narrow, by our tests."], "values": {"refractive_index_at_long_wavelengths": 1.75, "electronic_permittivity": 3.05, "refractive_index_at_589_nm": 1.79, "refractive_index_at_589_nm_by_polarisation": {"at 28° from b": 1.69, "at 23° from a": 1.74, "at 41° from c": 1.92}, "birefringence_at_long_wavelengths": 0.201, "birefringence_at_589_nm": 0.235, "abbe_number": 25, "onset_of_direct_absorption_at_1_per_μm_eV": 4.37, "onset_above_band_gap_eV": 0.05, "onset_of_direct_absorption_at_10_per_μm_eV": 4.74, "direct_absorption_at_589_nm_per_μm": 0, "efficiency_of_an_ideal_solar_cell_0.5_μm_thick_by_direct_absorption_percent": 0.0}, "structure": {"cell": {"a": 6.957, "b": 7.426, "c": 10.077, "alpha": 74.88, "beta": 71.67, "gamma": 87.99}, "sites": [["Lu", "2i", 0.1886, 0.2836, 0.4863], ["H", "2i", 0.228, 0.4101, 0.1489], ["H", "2i", 0.182, 0.8046, 0.0889], ["H", "2i", 0.3398, 0.3887, 0.8959], ["H", "2i", 0.276, 0.6606, 0.332], ["H", "2i", 0.4314, 0.8085, 0.8497], ["H", "2i", 0.4937, 0.5859, 0.333], ["C", "2i", 0.0639, 0.4905, 0.8565], ["C", "2i", 0.126, 0.4659, 0.7077], ["C", "2i", 0.1281, 0.4477, 0.0839], ["C", "2i", 0.1913, 0.4373, 0.9415], ["C", "2i", 0.212, 0.9886, 0.2794], ["C", "2i", 0.3222, 0.8888, 0.0496], ["C", "2i", 0.3602, 0.997, 0.1339], ["C", "2i", 0.4176, 0.9285, 0.5575], ["C", "2i", 0.4613, 0.8909, 0.9161], ["O", "2i", 0.0317, 0.5374, 0.6193], ["O", "2i", 0.1117, 0.8344, 0.3485], ["O", "2i", 0.198, 0.1291, 0.3273], ["O", "2i", 0.2471, 0.9887, 0.6062], ["O", "2i", 0.2672, 0.357, 0.6723], ["O", "2i", 0.3583, 0.5502, 0.3346], ["O", "2i", 0.4707, 0.7638, 0.5921]], "relaxed_in": "r²SCAN+rVV10", "starting_structure": "a measured one from the Crystallography Open Database"}, "ground_state": {"method": "r²SCAN+rVV10", "program": "dft", "energy_above_hull_meV_per_atom": 130, "magnetic_order": "none"}, "notes_on_the_results": {"notes": ["Every transition is moved up by 1.03 eV, which makes the least direct gap 4.33 eV, as in HSE06. That is also its band gap, to within 0.02 eV.", "The transition across r²SCAN+rVV10's least direct gap, at the zone-boundary point k = (0.5, −0.5, 0), is weak: its Kane energy 2|p|²/m is 0.11 eV, as a mean over polarisations. The first transition at that point whose mean Kane energy is 1 eV or more lies 0.59 eV higher.", "Some polarisation reaches 1 per μm at 4.33 eV, and at 4.76 eV all of them do, a spread of 0.42 eV. The first polarisation lies at 25° from c and the last nearly perpendicular to the ac plane, 86° apart.", "Up to 11 eV, the mean ε₂, smoothed, has 5 peaks, of which the lowest in energy and the most prominent are 5.8 at 5.0 eV, 4.2 at 6.5 eV, 1.7 at 9.2 eV and 1.9 at 10.3 eV.", "The onsets share the error of HSE06's gap. In our tests on crystals other than halides to which it gave 4 to 6 eV, HSE06 missed 14 measured band gaps by 0.4 eV on average, nearly always too narrow, and 28 edges of absorption by as much, either way."]}, "run_times": {"this_property": ["HSE06 single point with band energies (46 atoms, 12 k-points, bands at 7 k-points): 47 s on 16 vCPUs (AMD EPYC).", "r²SCAN+rVV10 single point with independent-particle optics, 2 runs (46 atoms, 48 k-points): 44 s (1 k-point for the optics, 76 empty bands) and 9.2 min (124 empty bands) on 16 vCPUs (AMD EPYC).", "Together these used 2.9 vCPU-hours."]}}